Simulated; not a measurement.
{"formula": "Zr5Pb3O", "space_group": "P6_3/mcm", "property": "optical response and colour of a metal", "method": {"name": "r²SCAN", "program": "dft", "known_error": "In our tests on 21 metals, its reflectance near 633 nm missed the measured one by 4 percentage points in the median, but by 19 to 28 in copper, TiN and AuAl₂, and in an earlier test by 38 in VN."}, "notes": ["The spectrum is that of independent particles, without local fields or spin–orbit coupling. The free electrons' damping isn't calculated, but taken as 0.1 eV. The transitions between bands are smeared by 0.1 eV, and their lifetimes, which would smooth peaks and dips, are left out.", "A reflectance is a flat surface's at normal incidence, and the colour is that of its mirror reflection in daylight. They and ε are means over polarisations. The film is free-standing and has that mean ε, and the sunlight is AM1.5G. The sphere is far smaller than the wavelength, and a value for a range is a mean over photon energy.", "The lowest plasmon is taken as the first energy at which ε₁ rises through zero with an ε₂ under 2, or under 5 if that zero is sharp. The strongest peak of energy loss can lie far higher. Over 8 eV ε₁ often grazes zero, so the plasmon can be many eV wide, and another zero could have counted. Its energy hasn't been tested against measurement."], "structure": {"cell": {"a": 8.554, "c": 5.826}, "sites": [["Zr", "4d", "1/3", "2/3", 0], ["Zr", "6g", 0.2262, 0, 0.25], ["Pb", "6g", 0.5989, 0, 0.25], ["O", "2b", 0, 0, 0]], "relaxed_in": "r²SCAN", "starting_structure": "a calculated one from the Open Quantum Materials Database"}, "values": {"unscreened_plasma_energy_of_free_electrons_eV": 2.84, "least_unscreened_plasma_energy_over_polarisations_eV": 2.04, "polarisation_of_plasmon_and_onset": "along c", "lowest_plasmon_eV": 15.45, "interband_onset_eV": null, "reflectance_percent": {"450 nm": 49, "550 nm": 46, "633 nm": 48, "650 nm": 48}, "permittivity_at_633_nm": {"ε1": 6.6, "ε2": 19}, "interband_ε2": {"0.5 eV": 40, "0.75 eV": 25, "1 eV": 20, "1.25 eV": 18, "1.5 eV": 20, "2 eV": 18, "3 eV": 14, "5 eV": 11}, "colour_CIELAB": {"L*": 74, "a*": 1, "b*": -1, "C*": 2}, "sunlight_absorbed_by_an_opaque_piece_percent": 50, "daylight_through_a_10_nm_film_percent": 25, "width_of_hyperbolic_range_eV": 0.0, "absorption_of_a_small_sphere_in_water_um2_per_um3": {"400 to 700 nm": 13, "700 to 1350 nm": 5.5}, "mean_interband_ε2_from_800_to_2500_nm": 23}, "ground_state": {"method": "r²SCAN", "program": "dft", "energy_above_hull_meV_per_atom": 39, "magnetic_order": "none"}, "notes_on_the_results": {"notes": ["The free electrons' plasma energy is 2.84 eV (2.0 across c and 4.0 along c). The plasmon is given for light polarised along c, where the crystal conducts best. That polarisation's ε₁ first rises through zero at 1.07 eV, but with an ε₂ of 16 that is too damped to count as a plasmon. The lowest zero that is sharp, or has little loss, is the plasmon at 15.45 eV.", "For light polarised along c, the ε₂ of the transitions between bands is already over 1 at 0.3 eV, the lowest energy that is looked at, so no onset is given. A clear window, in which it stays under 1 just above the plasmon, is looked for only where the plasmon lies under 5 eV.", "At 633 nm, depending on the polarisation, it reflects 46% across c and 52% along c, a contrast of 6 points.", "The absorption of a small sphere of it in water has no strong, clear peak between 0.5 and 5 eV, but rises to 47 μm² per μm³ by 5 eV. The sphere's plasmon needs ε₁ near −3.5 and a small ε₂.", "From 4.12 eV to 5.28 eV, ε₁ is negative for one polarisation and positive for another, and that is the widest of several such stretches. But to count as hyperbolic it has to be larger in size than ε₂ in both, and no such range is 0.05 eV wide. Within that stretch it comes nearest at 4.38 eV, where ε is 1.9 + 13i across c and −1.8 + 13i along c."]}, "run_times": {"this_property": ["r²SCAN single point with independent-particle optics (18 atoms, 200 k-points, 156 empty bands): 99 min on 16 vCPUs (AMD EPYC)."]}}